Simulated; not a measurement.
{"formula": "MnNi8Al2", "space_group": "C2/m", "property": "plasma frequency and Fermi velocity", "method": {"name": "r²SCAN", "program": "The DFT code and BoltzTraP2 26.3.1", "known_error": "In our tests on 28 metals, its plasma frequencies missed the measured ones by 13% in the median and were mostly too high, most of all in the magnets Fe and FeSn, at 1.7 and 2.6 times the measured."}, "notes": ["BoltzTraP2 interpolated the bands from 3783 irreducible k-points. The sums over the Fermi surface are at 300 K, without spin–orbit coupling. The plasma frequency is Drude's, unscreened. All electrons are taken to have one mean free path λ, which isn't calculated. Correlations that make electrons heavier are left out.", "These are the figures of the magnetic order that is given, and can change much with that order.", "The remaining notes are on the crystal's structure and ground state.", "r²SCAN can give a metal moments that are too large, or that the real one lacks, and can choose the wrong order."], "values": {"plasma_frequency_eV": 4.46, "rms_fermi_velocity_1e5_m_per_s": 3.68, "resistivity_times_mean_free_path_1e-16_ohm_m2": 11.6, "lowest_plasma_frequency_eV": 4.24, "highest_plasma_frequency_eV": 4.71, "resistivity_times_mean_free_path_along_best_axis_1e-16_ohm_m2": 10.1, "resistivity_times_mean_free_path_along_worst_axis_1e-16_ohm_m2": 12.9, "spin_polarisation_of_current_percent": 73}, "structure": {"cell": {"a": 12.62, "b": 3.602, "c": 5.665, "beta": 107.13}, "sites": [["Mn", "2a", 0, 0, 0], ["Ni", "4i", 0.0926, 0, 0.4593], ["Ni", "4i", 0.1792, 0, 0.9105], ["Ni", "4i", 0.361, 0, 0.8118], ["Ni", "4i", 0.4582, 0, 0.2794], ["Al", "4i", 0.2758, 0, 0.3455]], "relaxed_in": "r²SCAN", "starting_structure": "a calculated one from the Alexandria database"}, "ground_state": {"method": "r²SCAN", "program": "dft", "energy_above_hull_meV_per_atom": 78, "magnetic_order": "ferromagnetic"}, "notes_on_the_results": {"notes": ["The plasma frequency is 4.71 eV along b, 4.44 at 18° from the normal to the ab plane and 4.24 at 18° from a, with a root mean square of 4.46.", "The resistivity times λ is 10.1 × 10⁻¹⁶ Ω m² along b, 12.1 at 11° from the normal to the bc plane and 12.9 at 11° from c, with a harmonic mean of 11.6.", "The mean plasma frequency is 4.16 eV for the majority spin and 1.63 eV for the minority spin, which add in squares. In these sums the two spins have 0.21 and 0.42 states per eV and atom, with root-mean-square velocities of 5.97 and 1.64 × 10⁵ m/s. With one relaxation time, the current's spin polarisation is 73%, in favour of the majority spin."]}, "run_times": {"this_property": ["r²SCAN single point with band energies, 20 runs (11 atoms, 800 k-points, spin-polarised): from 30 s (bands at 240 k-points) to 57 s (bands at 378 k-points) on 16 vCPUs (AMD EPYC), summing to 12 min.", "BoltzTraP2, band interpolation and Boltzmann transport, 3 runs (11 atoms, 16 bands): from 16 s (180 irreducible k-points) to 22 s (1,318 irreducible k-points) on 4 vCPUs (Intel Xeon), summing to 55 s.", "BoltzTraP2, band interpolation and Boltzmann transport (11 atoms, 16 bands, 3,783 irreducible k-points): 51 s on 32 vCPUs (Intel Xeon).", "Together these used 3.8 vCPU-hours."]}}